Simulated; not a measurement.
{"formula": "BaMgZn2Al", "space_group": "I-4m2", "property": "electric field gradients and quadrupole couplings", "method": {"name": "r²SCAN", "program": "dft", "known_error": "In our tests on 74 crystals, none a known magnet or with a U, 83 quadrupole couplings lay typically 10% from the measured ones, but small ones can be far off, and in four salts with nearly degenerate d orbitals Fe's Mössbauer splittings were mostly 1.6 to 3 times too large."}, "notes": ["The gradients are for atoms at rest. Vzz is the tensor's principal value of largest size. A coupling is the size of eQVzz/h, for the isotope's tabulated quadrupole moment Q (Stone, IAEA, INDC(NDS)-0833, 2021).", "The gradients are those of the magnetic state, whose order, uneven filling of the orbitals or slight distortion can give a site a gradient or an asymmetry that the structure's symmetry forbids. Where it makes a site's atoms differ, the largest is given. An NQR line leaves out the hyperfine field of that order, which would split it."], "caution": "Some of these results are doubtful; see the notes after them.", "structure": {"cell": {"a": 4.574, "c": 11.401}, "sites": [["Ba", "2a", 0, 0, 0], ["Mg", "2c", 0, 0.5, 0.25], ["Zn", "4e", 0, 0, 0.3819], ["Al", "2d", 0, 0.5, 0.75]], "relaxed_in": "r²SCAN", "starting_structure": "a calculated one from the Alexandria database"}, "values": {"sites": {"Ba": {"Vzz_1e21_V_per_m2": 2.96, "asymmetry": 0.0, "isotope": "137Ba", "quadrupole_coupling_size_MHz": 16.9, "highest_NQR_line_MHz": 8.45}, "Mg": {"Vzz_1e21_V_per_m2": 0.52, "asymmetry": 0.0, "isotope": "25Mg", "quadrupole_coupling_size_MHz": 2.51, "highest_NQR_line_MHz": 0.754}, "Zn": {"Vzz_1e21_V_per_m2": 3.09, "asymmetry": 0.72, "isotope": "67Zn", "quadrupole_coupling_size_MHz": 9.1, "highest_NQR_line_MHz": 2.52}, "Al": {"Vzz_1e21_V_per_m2": -0.18, "asymmetry": 0.0, "Vzz_axis": "along c", "isotope": "27Al", "quadrupole_coupling_size_MHz": 0.625, "highest_NQR_line_MHz": 0.187}}}, "ground_state": {"method": "r²SCAN", "program": "dft", "energy_above_hull_meV_per_atom": 24, "magnetic_order": "ferromagnetic", "kind_of_order_is_decided_in_this_method": false}, "notes_on_the_results": {"notes": ["By Löwdin's projections, Al's p orbital along the axis of Vzz holds 0.96 electrons, and the two across it 1.07 each on average. These counts move charge from anions to cations, so they compare only between sites with like neighbours, and to about 0.03 electron. In our tests an imbalance of under 0.2 electron followed the gradient poorly.", "At Ba, Mg and Zn, a coarser mesh of k-points may change the gradient by up to a quarter, or by 0.04 × 10²¹ V/m² where it is small.", "The remaining notes are on the crystal's structure and ground state.", "The magnetic order is undecided, since no order with opposed spins was tried. DFT often gives a metal weak moments that the real one lacks, so this one's may not be real."]}, "run_times": {"this_property": ["r²SCAN single point with electric field gradients (5 atoms, 3,888 k-points, spin-polarised): 46 s on 16 vCPUs (AMD EPYC).", "r²SCAN single point with electric field gradients (5 atoms, 1,600 k-points, spin-polarised): 85 s on 4 vCPUs (AMD EPYC).", "r²SCAN single point (5 atoms, 864 k-points, spin-polarised): 72 s on 4 vCPUs (AMD EPYC).", "Together these used 23 vCPU-minutes."]}}